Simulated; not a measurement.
{"formula": "Ti2RhIrAs2", "space_group": "Pm", "property": "Bader charges", "method": {"name": "r²SCAN, with Bader's analysis of the density", "program": "our DFT code", "known_error": "In our tests on over 100 crystals, our DFT code's and VASP's mean charges of an element differed by 0.01 e in the median, and by about 0.3 e at most, in perchlorates, where our DFT code's match a calculation with all the electrons."}, "notes": ["Sites are numbered by element in the order of the structure's list, and are given only where an element's atoms differ by 0.05 e or more.", "A Bader charge is not an oxidation state: in a salt it's usually smaller, and in an alloy it also counts how the atoms share the space.", "Our own script averages the atoms' charges, and gives any maximum of the density on a bond between two like atoms of a non-metal or metalloid to those atoms.", "The values leave out spin–orbit coupling.", "The remaining notes are on the crystal's structure and ground state.", "The gap in r²SCAN is typically 20 to 30% too narrow, by our tests."], "values": {"mean_charges_e": {"Ti": 1.52, "Rh": -0.97, "Ir": -1.24, "As": -0.42}, "charges_of_unlike_sites_e": {"As1": -0.35, "As2": -0.5, "As3": -0.4, "As4": -0.42, "As5": -0.48, "As6": -0.42, "As7": -0.27, "As8": -0.49}, "mean_basin_volumes_Å3": {"Ti": 10.3, "Rh": 19.5, "Ir": 22.0, "As": 19.8}}, "structure": {"cell": {"a": 7.2, "b": 4.158, "c": 13.784, "beta": 100.03}, "sites": [["Ti", "1a", 0, 0, 0], ["Ti", "1a", 0.2481, 0, 0.7498], ["Ti", "1a", 0.4985, 0, 0.5006], ["Ti", "1a", 0.7496, 0, 0.2486], ["Ti", "1b", 0.0017, 0.5, 0.5008], ["Ti", "1b", 0.2491, 0.5, 0.2484], ["Ti", "1b", 0.4999, 0.5, 0.0008], ["Ti", "1b", 0.7517, 0.5, 0.751], ["Rh", "1a", 0.187, 0, 0.5628], ["Rh", "1a", 0.6875, 0, 0.0615], ["Rh", "1a", 0.9373, 0, 0.8132], ["Rh", "1b", 0.1865, 0.5, 0.0616], ["Ir", "1a", 0.4375, 0, 0.3124], ["Ir", "1b", 0.4377, 0.5, 0.813], ["Ir", "1b", 0.688, 0.5, 0.5627], ["Ir", "1b", 0.9373, 0.5, 0.3127], ["As", "1a", 0.1251, 0, 0.3755], ["As", "1a", 0.3745, 0, 0.1239], ["As", "1a", 0.6256, 0, 0.8752], ["As", "1a", 0.8759, 0, 0.6259], ["As", "1b", 0.1239, 0.5, 0.875], ["As", "1b", 0.374, 0.5, 0.625], ["As", "1b", 0.6247, 0.5, 0.375], ["As", "1b", 0.8744, 0.5, 0.1241]], "relaxed_in": "r²SCAN", "starting_structure": "a calculated one from the Open Quantum Materials Database"}, "ground_state": {"method": "r²SCAN", "program": "our DFT code", "energy_above_hull_meV_per_atom": 0, "magnetic_order": "none"}, "run_times": {"this_property": ["Our DFT code, r²SCAN single point with Bader charges (24 atoms, 96 k-points): 53 s on 16 vCPUs (AMD EPYC)."]}}